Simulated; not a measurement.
{"formula": "NbCl4F", "space_group": "P-1", "property": "orbital make-up of the electronic states", "method": {"name": "r²SCAN+rVV10, with Löwdin's projections of the states", "program": "our DFT code", "known_error": "In our tests on 61 crystals, our DFT code and VASP agreed within 0.05 eV on a centre and 1 point on a share nine times in ten, but another choice of orbitals often changes a share by 10 to 60% of itself, and typically moves a centre by 0.1 eV, or by 0.3 for an early metal's d and 0.7 for a metal's p."}, "notes": ["Our DFT code projects the states on free atoms' orbitals, made orthogonal by Löwdin's method, and our own script averages over energy, so counts and shares are approximate.", "A shell's centre is the mean energy of the middle 80% of its filled states, over all its element's atoms, and its marks are the means around their 10% and 90% points. Its count includes its share of the bonds, so a formally empty shell has one too.", "What a shell has below the lowest energy that is counted, as in the 2s bands of N, O and F, is left out, so its count can be short.", "Energies are from the valence-band top, and states are counted down to −12 eV. A shell may have gaps between its marks, so its centre is a mean and needn't be a level. Weight in a distant band can pull a mark far out, and the centre too.", "The shares of the highest filled and the lowest empty state are means over any states that are degenerate with them. Those within 0.3 eV can differ, since a flatter band nearby can outweigh that state.", "The rest of the states lies in shells that aren't named, such as most elements' outer s, or in no orbital, as between the atoms. Most metals' empty p shells aren't projected on, so their neighbours' counts and shares take in part of that weight.", "The remaining notes are on the crystal's structure and ground state.", "In a crystal of molecules, the gap in r²SCAN+rVV10 was typically 35 to 45% narrower than by G₀W₀ in our tests."], "values": {"filled_shells": {"Nb 4d": {"electrons_per_atom": 2.8, "centre_eV": -2.86, "lower_mark_eV": -5.3, "upper_mark_eV": -1.3}, "Cl 3p": {"electrons_per_atom": 5.2, "centre_eV": -1.39, "lower_mark_eV": -2.9, "upper_mark_eV": -0.2}, "F 2p": {"electrons_per_atom": 5.5, "centre_eV": -4.34, "lower_mark_eV": -5.9, "upper_mark_eV": -1.8}}, "shares_within_0.3_eV_of_the_valence_band_top_percent": {"Cl 3p": 97, "Nb 4d": 1, "F 2p": 1, "the rest": 1}, "shares_within_0.3_eV_of_the_conduction_band_bottom_percent": {"Nb 4d": 67, "Cl 3p": 27, "F 2p": 2, "the rest": 4}, "shares_of_the_highest_filled_state_percent": {"Cl 3p": 98, "Nb 4d": 1}, "shares_of_the_lowest_empty_state_percent": {"Nb 4d": 70, "Cl 3p": 26, "F 2p": 1, "the rest": 4}}, "structure": {"cell": {"a": 8.148, "b": 8.935, "c": 9.76, "alpha": 76.66, "beta": 67.78, "gamma": 69.58}, "sites": [["Nb", "2i", 0.0242, 0.2914, 0.2749], ["Nb", "2i", 0.2441, 0.23, 0.8247], ["Cl", "2i", 0.0367, 0.807, 0.1392], ["Cl", "2i", 0.1105, 0.645, 0.4885], ["Cl", "2i", 0.1747, 0.0297, 0.3236], ["Cl", "2i", 0.2303, 0.7571, 0.7375], ["Cl", "2i", 0.2775, 0.383, 0.219], ["Cl", "2i", 0.3549, 0.2144, 0.576], ["Cl", "2i", 0.377, 0.9734, 0.9023], ["Cl", "2i", 0.4683, 0.3321, 0.826], ["F", "2i", 0.0997, 0.472, 0.7974], ["F", "2i", 0.1231, 0.2764, 0.0471]], "relaxed_in": "r²SCAN+rVV10", "starting_structure": "a measured one from the Crystallography Open Database"}, "ground_state": {"method": "r²SCAN+rVV10", "program": "our DFT code", "energy_above_hull_meV_per_atom": 0, "magnetic_order": "none"}, "notes_on_the_results": {"notes": ["The remaining notes are on the crystal's structure and ground state.", "Its volume ends 5% smaller than in the measured structure from which it began. The calculation leaves out thermal and zero-point expansion."]}, "run_times": {"this_property": ["Our DFT code, r²SCAN+rVV10 single point with density of states (24 atoms, 36 k-points, 392-point k-mesh for the density of states): 2.0 min on 16 vCPUs (Intel Xeon)."]}}